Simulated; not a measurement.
{"formula": "Hf4C2N", "space_group": "C2/m", "property": "optical response and colour of a metal", "method": {"name": "r²SCAN", "program": "dft", "known_error": "In our tests on 21 metals, its reflectance near 633 nm missed the measured one by 4 percentage points in the median, but by 19 to 28 in copper, TiN and AuAl₂, and in an earlier test by 38 in VN."}, "notes": ["The spectrum is that of independent particles, without local fields or spin–orbit coupling. The free electrons' damping isn't calculated, but taken as 0.1 eV. The transitions between bands are smeared by 0.1 eV, and their lifetimes, which would smooth peaks and dips, are left out.", "A reflectance is a flat surface's at normal incidence, and the colour is that of its mirror reflection in daylight. They and ε are means over polarisations. The film is free-standing and has that mean ε, and the sunlight is AM1.5G. The sphere is far smaller than the wavelength, and a value for a range is a mean over photon energy.", "The lowest plasmon is taken as the first energy at which ε₁ rises through zero with an ε₂ under 2, or under 5 if that zero is sharp. The strongest peak of energy loss can lie far higher. Over 8 eV ε₁ often grazes zero, so the plasmon can be many eV wide, and another zero could have counted. Its energy hasn't been tested against measurement."], "structure": {"cell": {"a": 12.046, "b": 3.249, "c": 5.581, "beta": 117.21}, "sites": [["Hf", "4i", 0.1301, 0, 0.8066], ["Hf", "4i", 0.3715, 0, 0.7117], ["C", "4i", 0.2598, 0, 0.2581], ["N", "2a", 0, 0, 0]], "relaxed_in": "r²SCAN", "starting_structure": "a calculated one from the Alexandria database"}, "values": {"unscreened_plasma_energy_of_free_electrons_eV": 3.4, "least_unscreened_plasma_energy_over_polarisations_eV": 3.21, "polarisation_of_plasmon_and_onset": "none, as they are those of the mean ε", "lowest_plasmon_eV": 17.11, "interband_onset_eV": null, "reflectance_percent": {"450 nm": 39, "550 nm": 38, "633 nm": 42, "650 nm": 43}, "permittivity_at_633_nm": {"ε1": 2.3, "ε2": 12}, "interband_ε2": {"0.5 eV": 31, "0.75 eV": 28, "1 eV": 21, "1.25 eV": 19, "1.5 eV": 17, "2 eV": 11, "3 eV": 9.4, "5 eV": 9.0}, "colour_CIELAB": {"L*": 68, "a*": 2, "b*": 0, "C*": 2}, "sunlight_absorbed_by_an_opaque_piece_percent": 54, "daylight_through_a_10_nm_film_percent": 38, "width_of_hyperbolic_range_eV": 0.0, "absorption_of_a_small_sphere_in_water_um2_per_um3": {"400 to 700 nm": 16, "700 to 1350 nm": 7.2}, "mean_interband_ε2_from_800_to_2500_nm": 23}, "ground_state": {"method": "r²SCAN", "program": "dft", "energy_above_hull_meV_per_atom": 96, "magnetic_order": "none"}, "notes_on_the_results": {"notes": ["The DFT code found the electrons' ground state again for the spectrum, with its own PAW datasets, at the structure that an earlier build had relaxed. The spectrum's ε₁ includes, at each photon energy, the part from the empty bands above those that are summed, and from the atoms' cores where their datasets allow that.", "The free electrons' plasma energy is 3.40 eV (3.5 at 48° from c, 3.5 along b and 3.2 at 21° from a). The mean ε₁ first rises through zero at 1.01 eV, but with an ε₂ of 22 that is too damped to count as a plasmon. The lowest zero that is sharp, or has little loss, is the plasmon at 17.11 eV.", "Up to 8 eV, the mean ε₂ of the transitions between bands has a local peak of 32 at 0.6 eV. It is already over 1 at 0.3 eV, the lowest energy that is looked at, so no onset is given. A clear window, in which it stays under 1 just above the plasmon, is looked for only where the plasmon lies under 5 eV.", "At 633 nm, by axis, ε is −0.16 + 14i at 44° from c, 2.9 + 10i along b and 4.1 + 12i at 17° from a. Depending on the polarisation, the reflectance runs from 39 to 48%, a contrast of 9 points.", "The absorption of a small sphere of it in water has no strong, clear peak between 0.5 and 5 eV, but rises to 37 μm² per μm³ by 5 eV. The sphere's plasmon needs ε₁ near −3.5 and a small ε₂.", "From 6.33 eV to 7.12 eV, ε₁ is negative for one polarisation and positive for another, and that is the widest of several such stretches. But to count as hyperbolic it has to be larger in size than ε₂ in both, and no such range is 0.05 eV wide. Within that stretch it comes nearest at 6.76 eV, where ε is −0.45 + 6.6i at 6° from c and 3.1 + 8.7i nearly perpendicular to the bc plane.", "ε₁ only grazes zero at the plasmon of 17.11 eV, so a small change in ε₁ would remove that crossing. At energies just above the plasmon it stays under 0.02, and it turns negative again at 17.30 eV. Its widest positive stretch after that is from 20.04 eV to the spectrum's end, at 24.00 eV."]}, "run_times": {"this_property": ["r²SCAN single point with independent-particle optics (7 atoms, 648 k-points, 51 empty bands, k·p interpolation between 324 of the k-points): 51 s on 16 vCPUs (Intel Xeon)."]}}